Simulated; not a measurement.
{"formula": "LiPF6", "space_group": "R-3", "property": "lattice thermal conductivity", "of": {"temperature_K": 600}, "method": {"name": "the phonons' Boltzmann equation with three-phonon, four-phonon and isotope scattering, and wave-like tunnelling between branches, on forces from r²SCAN", "program": "The DFT code, phono3py 4.13 and FourPhonon 1.3, with our own scripts for the force constants", "known_error": "In our tests near 300 K, some in PBEsol, crystals that were too anharmonic for this method or had imaginary modes came out at 0.3 to 4 times the measured value."}, "notes": ["The crystal is taken as perfectly ordered, and any mixing of its elements on one kind of site, as in a solid solution, would usually lower the conductivity, and greatly if their masses differ widely.", "Wavevectors q are in the reciprocal axes of the conventional cell.", "The remaining notes are on the crystal's structure and ground state.", "The gap of a halide in r²SCAN is typically 25 to 35% too narrow, by our tests."], "caution": "Some of these results are doubtful; see the notes after them.", "values": {"conductivity_W_per_m_K": null}, "structure": {"cell": {"a": 4.843, "c": 12.631}, "sites": [["Li", "3a", 0, 0, 0], ["P", "3b", 0, 0, 0.5], ["F", "18f", 0.0418, 0.4189, 0.2405]], "relaxed_in": "r²SCAN", "starting_structure": "a calculated one from the Materials Project"}, "ground_state": {"method": "r²SCAN", "program": "dft", "energy_above_hull_meV_per_atom": 0, "magnetic_order": "none"}, "notes_on_the_results": {"notes": ["The conductivity isn't settled, since the calculation gives its phonons a mean width of 25.2% of their frequencies, counting none as over 100%, which is too wide for the method, whose limit is 8%. That width may be the method's error, since the crystal has stiff bonds, with phonons up to 933 cm⁻¹, and where such bonds swing, as in a molecular ion, this method can overstate four-phonon scattering. Without four-phonon scattering, whose calculated rates are unsure once they are so high, the mean width would be 7.5%. The fitted force constants give no imaginary phonon.", "The solution itself came to 1.09 W/(m K), as a mean over directions. That and the figures below may be far off, and count as no values. In our tests, crystals that were too anharmonic mostly came out at 0.4 to 0.9 times their measured conductivities, but CuI at 4 times. The force constants were fitted to the forces in 170 randomly displaced supercells, with Born charges found by perturbation theory with r²SCAN.", "By direction, the solution came to 1.06 W/(m K) in the plane of a and b, and 1.14 along c.", "The heat capacity is 3.50 MJ/(m³ K). In displacements as large as classical thermal motion's, the cubic forces are 18% of the harmonic ones. The strongest bonds set that figure, which says little of a loosely held atom. Over all the modes, most of which carry little heat, the phonons' widths are on average 25.2% of their frequencies, and would be 7.5% without four-phonon scattering. Four-phonon collisions make 40% of the scattering of those that carry the heat.", "Half of the heat is carried by phonons below 57 cm⁻¹, and nine tenths below 811, in a spectrum that reaches 933 and whose widest gap runs from 598 to 741. Half is carried by free paths of over 2.8 nm, in modes that hold 1.1% of the heat capacity. Half is carried by phonons that are faster than 2.3 km/s, and half by those that live longer than 1.0 ps. These medians follow whichever modes still carry the heat, so more scattering can raise them.", "By frequency, in steps of 100 cm⁻¹ from zero, the shares of the heat are 81, 2, 0, 2, 1, 2, 0, 0 and 9%, with 2% above 900. By branch, counted from the lowest at each wavevector, the first 6 carry 39, 25, 18, 0, 0 and 1%, and the other 18 together 17%.", "These are the 8 modes with the largest shares of the heat on this mesh of 1,089 wavevectors, each with its number of equivalent wavevectors, its frequency, speed and lifetime, and their joint share: branch 1 at q = (1/11, 0, 0), ×6, 19 cm⁻¹, 2.8 km/s, 6.9 ps, 4.7%; branch 3 at q = (1/11, 0, 0), ×6, 28 cm⁻¹, 4.0 km/s, 2.8 ps, 3.9%; branch 3 at q = (0, 0, 1/3), ×2, 42 cm⁻¹, 4.6 km/s, 3.9 ps, 3.4%; branch 1 at q = (0, 1/11, 1/3), ×6, 27 cm⁻¹, 2.4 km/s, 5.8 ps, 3.0%; branch 1 at q = (1/11, 0, 1/3), ×6, 26 cm⁻¹, 2.3 km/s, 6.2 ps, 3.0%; branch 2 at q = (1/11, 0, 0), ×6, 21 cm⁻¹, 3.3 km/s, 2.6 ps, 2.4%; branch 2 at q = (0, 1/11, 1/3), ×6, 30 cm⁻¹, 2.8 km/s, 2.6 ps, 1.8%; branch 1 at q = (1/11, 1/11, 0), ×6, 31 cm⁻¹, 2.4 km/s, 4.0 ps, 1.7%. The modes nearest Γ also stand for the longer waves that the mesh misses, so their shares, and those of the lowest frequencies, depend on the mesh. The four-phonon rates are sampled at random, so the lifetime and share of a mode that is scattered mostly that way can be far off.", "It would be 102% higher without four-phonon scattering, the same with one isotope of each element, and the same by relaxation times. The rise without four-phonon scattering is more than those collisions' share suggests, partly since it rests on modes with little other scattering, which are sampled coarsely. Tunnelling between modes gives 55% of it, or 0.59 W/(m K), which is left out of the shares of the heat above. Our own correction for the longest sound waves, which phono3py's mesh samples poorly, gives 5% of the conductivity. In grains of 100 nm, whose walls scatter every phonon, it is 1.06 W/(m K), or 97% as much. Of the heat in those grains, tunnelling aside, half is carried below 59 cm⁻¹ and nine tenths below 815, and the lowest three branches carry 80%. With the bulk crystal's tunnelling, the conductivity within such a grain is 1.03 W/(m K) along a, 1.03 along b and 1.11 along c. Tunnelling isn't calculated again for the mean values without four-phonon scattering, with one isotope of each element and in grains, but is held at 0.59 W/(m K).", "By the fitted force constants, the lowest optical mode at Γ is 102 cm⁻¹, with 100% of its kinetic energy on F; and the lowest mode of the waves that double the cell, at q = (1/2, 0, 1/2), is 80 cm⁻¹, with 81% of its kinetic energy on F and 19% on P.", "At 600 K its phonons are strongly damped. Heat then also shifts their frequencies, which is left out, and can change the value by a third or more. The widths and the four-phonon share may be too high, and the conductivity too low, since the crystal has stiff bonds, with phonons up to 933 cm⁻¹, and where such bonds swing, as in a molecular ion, this method can overstate four-phonon scattering.", "A separate calculation of its harmonic spectrum, by frozen waves, found no imaginary mode at its own wavevectors."]}, "run_times": {"this_property": ["Drawing of randomly displaced supercells: 2 s on 4 vCPUs (AMD EPYC).", "r²SCAN single point, 174 runs: from 6 s (24 atoms, 12 k-points) to 24 s (40 atoms, 12 k-points) on 4 vCPUs (AMD EPYC), summing to 37 min.", "r²SCAN DFPT permittivity and Born charges with their ground state (8 atoms, 5×5×5 k-mesh, further k-points of its own for the field's response): 7 s on 16 vCPUs (AMD EPYC).", "phono3py and FourPhonon, phonon Boltzmann transport with three-phonon scattering and randomly sampled four-phonon processes, after a fit of force constants to given forces (8 atoms, 1,089 three-phonon q-points): 3.0 min on 16 vCPUs (Intel Xeon).", "Together these used 3.3 vCPU-hours."]}}